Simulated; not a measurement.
{"formula": "Tl2VBr4Cl2", "space_group": "C2/m", "property": "effective masses", "method": {"name": "r²SCAN+U+rVV10 without spin–orbit coupling or phonons, as the bare bands' conductivity masses, averaged over each edge's carriers at 300 K", "program": "The DFT code and BoltzTraP2 26.3.1"}, "notes": ["A carrier's mass is the harmonic mean over directions.", "The distance to the next band is the least at one k-point, among the states within 0.1 eV of the edge.", "The masses are averaged over magnetic domains.", "Spin–orbit coupling on its heavy atoms can change the masses markedly.", "The moments are held in their order, which a real crystal may have lost at 300 K. Another order, even of nearly the same energy, can halve or double a heavy mass.", "These masses can depend strongly on the U, and with the same U two codes differed by a quarter in one of our tests. Real carriers in such a crystal may hop as small polarons, which are left out.", "The remaining notes are on the crystal's structure and ground state.", "In our tests on five chlorides and bromides, the gap in r²SCAN with a U was up to 1.5 eV too narrow.", "r²SCAN+U+rVV10 can choose the wrong magnetic order, or give one to a crystal that really has none.", "A U can give moments to a compound with one d electron that really has none, as it does the metal SrVO₃, and VO₂, whose ions really pair."], "caution": "Some of these results are doubtful; see the notes after them.", "structure": {"cell": {"a": 11.654, "b": 7.272, "c": 5.897, "beta": 94.21}, "sites": [["Tl", "4i", 0.3499, 0, 0.7389], ["V", "2a", 0, 0, 0], ["Br", "8j", 0.1046, 0.2479, 0.7969], ["Cl", "4i", 0.1399, 0, 0.2793]], "relaxed_in": "r²SCAN+U+rVV10 (U = 1 eV on V)", "starting_structure": "a calculated one from the Alexandria database"}, "values": {"electron_mass_mₑ": 6.3, "electron_masses_by_direction_mₑ": {"at 10° from a": 4.0, "at 10° from the normal to the ab plane": 7.7, "along b": 10}, "electron_density_of_states_mass_mₑ": 7.6, "effective_density_of_conduction_states_at_300_K_per_cm3": 5.2e+20, "distance_to_the_next_conduction_band_of_its_spin_eV": 0.03, "hole_mass_mₑ": 2.5, "hole_masses_by_direction_mₑ": {"at 4° from the normal to the bc plane": 1.4, "along b": 3.6, "at 4° from c": 4.1}, "hole_density_of_states_mass_mₑ": 3.9, "effective_density_of_valence_states_at_300_K_per_cm3": 1.9e+20, "distance_to_the_next_valence_band_of_its_spin_eV": 0.1}, "ground_state": {"method": "r²SCAN+U+rVV10", "program": "dft", "energy_above_hull_meV_per_atom": 39, "magnetic_order": "antiferromagnetic", "kind_of_order_is_decided_in_this_method": false}, "notes_on_the_results": {"notes": ["The gap of these bands, 0.82 eV, is well under HSE06's, 1.75, but HSE06 can overstate the gaps of such compounds, so either may be the nearer.", "The magnetic cell is twice as large as the crystal's primitive cell. That folds the bands, so the next band can be the same one, brought from another wavevector.", "The remaining notes are on the crystal's structure and ground state.", "The crystal's strongest bonds, judged by their lengths, formed layers before its relaxation, and now form a three-dimensional network.", "The magnetic order is undecided, since the lowest states are too close to rank with confidence.", "The gap depends on the order: in r²SCAN+U+rVV10 and on the same k-points, another state, with a net moment of 1.0 μB per formula unit, has a gap that is 0.15 eV narrower."], "on_the_method": {"known_error": "We have no test on magnets or on bands as narrow as its electrons', whose masses depend strongly on the functional and the U, and whose real carriers often hop as small polarons."}}, "run_times": {"this_property": ["r²SCAN+U+rVV10 single point with band energies, 6 runs (18 atoms, 120 k-points, spin-polarised): from 18 s (bands at 1 k-point) to 2.0 min (bands at 320 k-points) on 16 vCPUs, summing to 7.6 min.", "BoltzTraP2, band interpolation and Boltzmann transport (18 atoms, 14 bands, 582 irreducible k-points): 5 s on 4 vCPUs (AMD EPYC).", "Together these used 2.0 vCPU-hours."]}}